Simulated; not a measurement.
{"material": "amorphous Sr₂Y₂O₅ on GaN", "family": "amorphous insulators on GaN and silicon carbide", "design": {"channel": "GaN", "host": "Y", "guest": "Sr", "share": 0.5, "nitrogen": 0}, "what": "one periodic stack of amorphous Sr₂Y₂O₅ and GaN(0001), with two interfaces", "formula": "Ga120Sr24Y24H18N120O69", "method": "Quenched from the melt with the learned potential PET-MAD, and partly relaxed in r²SCAN with the channel's inner planes held. The barriers use this stack's line-up, HSE06 edges for the channel, and dielectric-dependent PBE0 edges for the vibrating glass. The channel is two mirrored halves, whose backs are capped with hydrogen and face each other across a gap.", "check_against_measurements": {"summary": "Barriers for holes were compared with 18 photoemission values from three groups, mostly of simple oxides on GaN. A change of insulator within one group's values was 0.63 eV off, against 1.03 eV for predicting no change, but among the metal oxides alone it was hardly better than predicting no change. Barriers for electrons failed the same check (1.6 eV off, no better than no change), and oxynitrides, the interface's own dipole and the other properties are unchecked.", "properties": {"barrier for holes": {"bar": "missed, with an error in a change of 0.63 eV, where 0.5 was allowed and predicting no change gives 1.03", "least_change_taken_as_resolved": "0.65 eV"}}, "failed": {"barrier for electrons": "an error in a change of 1.63 eV, against a bar of 0.50 and 1.60 for predicting no change"}}, "known_limit": "Against 12 measured cases on GaN and SiC, ten of this method's conduction edges were within about 0.8 eV, as often high as low. MgO's was about 3 eV too low, and that of an oxide of Al and Ti 1.5 eV too high. So a change in the barrier for electrons between insulators was no better than predicting none.", "caveats": ["By our own rule, a cell is partly crystallised if its cations' strongest Bragg peak is over half a perfect crystal's. Glassy ones have 0.15 to 0.4 of it, and some lie between.", "The hybrid's gaps of these glasses can miss those of real films by about 2 eV either way. Silica's is 9.9 eV against a measured 8.9 (Afanas'ev and Stesmans, 2000), and MgO's barriers on GaN are 2.3 eV for holes and 0.1 for electrons, against a measured 1.2 and 2.8 (Supardan and colleagues, 2019)."], "quench_ps": 13.8, "partly_crystallised": false, "strongest_bragg_peak_of_the_cations": 0.424, "barriers_ev": {"electrons": 1.42, "holes": 0.533}, "r2scan_gap_at_one_k_point_ev": 2.021, "largest_force_left_ev_angstrom": 0.169, "structure_from_learned_potential": {"lattice_angstrom": [[9.567, 5.524, 0.0], [-9.567, 5.524, 0.0], [0.0, 0.0, 51.23]], "sites_fractional": [["Ga", 0.994, 0.4911, 0.5487], ["Ga", 0.1669, 0.8325, 0.5403], ["Ga", 0.9954, 0.0017, 0.5496], ["Ga", 0.1751, 0.3342, 0.5494], ["Ga", 0.3308, 0.6712, 0.5497], ["Ga", 0.3235, 0.1523, 0.5504], ["Ga", 0.4993, 0.4985, 0.539], ["Ga", 0.6584, 0.8218, 0.5503], ["Ga", 0.5067, 0.9968, 0.5496], ["Ga", 0.6632, 0.3392, 0.5493], ["Ga", 0.8417, 0.6672, 0.5499], ["Ga", 0.8315, 0.1643, 0.5419], ["N", 0.16, 0.6604, 0.535], ["N", 0.3394, 0.9965, 0.5349], ["N", 0.1647, 0.1636, 0.5359], ["N", 0.334, 0.506, 0.5347], ["N", 0.4991, 0.829, 0.5353], ["N", 0.4894, 0.324, 0.5353], ["N", 0.673, 0.6639, 0.5351], ["N", 0.8235, 0.992, 0.5355], ["N", 0.6667, 0.1722, 0.5358], ["N", 0.8328, 0.4993, 0.5353], ["N", 0.001, 0.8377, 0.535], ["N", 0.0043, 0.3289, 0.5353], ["Ga", 0.1661, 0.6641, 0.4965], ["Ga", 0.3362, 0.0017, 0.4966], ["Ga", 0.1667, 0.1663, 0.4979], ["Ga", 0.331, 0.5009, 0.4963], ["Ga", 0.5001, 0.8327, 0.4977], ["Ga", 0.4986, 0.3294, 0.4966], ["Ga", 0.6702, 0.6692, 0.4966], ["Ga", 0.832, 0.9974, 0.4969], ["Ga", 0.6652, 0.1674, 0.497], ["Ga", 0.8333, 0.5002, 0.4976], ["Ga", 0.9982, 0.8339, 0.4966], ["Ga", 0.002, 0.334, 0.4968], ["N", 0.0, 0.5, 0.4845], ["N", 0.1667, 0.8333, 0.4845], ["N", 0.0, 0.0, 0.4845], ["N", 0.1667, 0.3333, 0.4845], ["N", 0.3333, 0.6667, 0.4845], ["N", 0.3333, 0.1667, 0.4845], ["N", 0.5, 0.5, 0.4845], ["N", 0.6667, 0.8333, 0.4845], ["N", 0.5, 0.0, 0.4845], ["N", 0.6667, 0.3333, 0.4845], ["N", 0.8333, 0.6667, 0.4845], ["N", 0.8333, 0.1667, 0.4845], ["Ga", 0.0, 0.5, 0.4463], ["Ga", 0.1667, 0.8333, 0.4463], ["Ga", 0.0, 0.0, 0.4463], ["Ga", 0.1667, 0.3333, 0.4463], ["Ga", 0.3333, 0.6667, 0.4463], ["Ga", 0.3333, 0.1667, 0.4463], ["Ga", 0.5, 0.5, 0.4463], ["Ga", 0.6667, 0.8333, 0.4463], ["Ga", 0.5, 0.0, 0.4463], ["Ga", 0.6667, 0.3333, 0.4463], ["Ga", 0.8333, 0.6667, 0.4463], ["Ga", 0.8333, 0.1667, 0.4463], ["N", 0.1667, 0.6667, 0.4338], ["N", 0.3333, 1.0, 0.4338], ["N", 0.1667, 0.1667, 0.4338], ["N", 0.3333, 0.5, 0.4338], ["N", 0.5, 0.8333, 0.4338], ["N", 0.5, 0.3333, 0.4338], ["N", 0.6667, 0.6667, 0.4338], ["N", 0.8333, 1.0, 0.4338], ["N", 0.6667, 0.1667, 0.4338], ["N", 0.8333, 0.5, 0.4338], ["N", 0.0, 0.8333, 0.4338], ["N", 1.0, 0.3333, 0.4338], ["Ga", 0.1667, 0.6667, 0.3956], ["Ga", 0.3333, 1.0, 0.3956], ["Ga", 0.1667, 0.1667, 0.3956], ["Ga", 0.3333, 0.5, 0.3956], ["Ga", 0.5, 0.8333, 0.3956], ["Ga", 0.5, 0.3333, 0.3956], ["Ga", 0.6667, 0.6667, 0.3956], ["Ga", 0.8333, 1.0, 0.3956], ["Ga", 0.6667, 0.1667, 0.3956], ["Ga", 0.8333, 0.5, 0.3956], ["Ga", 0.0, 0.8333, 0.3956], ["Ga", 1.0, 0.3333, 0.3956], ["N", 0.0, 0.5, 0.3831], ["N", 0.1667, 0.8333, 0.3831], ["N", 0.0, 0.0, 0.3831], ["N", 0.1667, 0.3333, 0.3831], ["N", 0.3333, 0.6667, 0.3831], ["N", 0.3333, 0.1667, 0.3831], ["N", 0.5, 0.5, 0.3831], ["N", 0.6667, 0.8333, 0.3831], ["N", 0.5, 0.0, 0.3831], ["N", 0.6667, 0.3333, 0.3831], ["N", 0.8333, 0.6667, 0.3831], ["N", 0.8333, 0.1667, 0.3831], ["Ga", 0.0, 0.5, 0.3449], ["Ga", 0.1667, 0.8333, 0.3449], ["Ga", 0.0, 0.0, 0.3449], ["Ga", 0.1667, 0.3333, 0.3449], ["Ga", 0.3333, 0.6667, 0.3449], ["Ga", 0.3333, 0.1667, 0.3449], ["Ga", 0.5, 0.5, 0.3449], ["Ga", 0.6667, 0.8333, 0.3449], ["Ga", 0.5, 0.0, 0.3449], ["Ga", 0.6667, 0.3333, 0.3449], ["Ga", 0.8333, 0.6667, 0.3449], ["Ga", 0.8333, 0.1667, 0.3449], ["N", 0.1667, 0.6667, 0.3324], ["N", 0.3333, 1.0, 0.3324], ["N", 0.1667, 0.1667, 0.3324], ["N", 0.3333, 0.5, 0.3324], ["N", 0.5, 0.8333, 0.3324], ["N", 0.5, 0.3333, 0.3324], ["N", 0.6667, 0.6667, 0.3324], ["N", 0.8333, 1.0, 0.3324], ["N", 0.6667, 0.1667, 0.3324], ["N", 0.8333, 0.5, 0.3324], ["N", 0.0, 0.8333, 0.3324], ["N", 1.0, 0.3333, 0.3324], ["H", 0.3333, 1.0, 0.3125], ["H", 0.1667, 0.1667, 0.3125], ["H", 0.3333, 0.5, 0.3125], ["H", 0.5, 0.8333, 0.3125], ["H", 0.6667, 0.6667, 0.3125], ["H", 0.6667, 0.1667, 0.3125], ["H", 0.8333, 0.5, 0.3125], ["H", 0.0, 0.8333, 0.3125], ["H", 1.0, 0.3333, 0.3125], ["Ga", 0.995, 0.495, 0.9974], ["Ga", 0.1688, 0.8344, 0.0097], ["Ga", 0.002, 0.0081, 0.9995], ["Ga", 0.1771, 0.3502, 0.9975], ["Ga", 0.3375, 0.682, 0.9987], ["Ga", 0.3291, 0.1637, 0.9984], ["Ga", 0.5005, 0.5012, 0.0079], ["Ga", 0.6656, 0.8318, 0.9987], ["Ga", 0.5115, 0.0124, 0.9995], ["Ga", 0.667, 0.3459, 0.9976], ["Ga", 0.8422, 0.675, 0.9972], ["Ga", 0.8423, 0.1689, 0.0002], ["N", 0.1627, 0.6627, 0.0126], ["N", 0.3387, 0.0031, 0.0131], ["N", 0.1705, 0.1776, 0.0114], ["N", 0.3401, 0.5158, 0.0132], ["N", 0.5052, 0.8419, 0.0123], ["N", 0.4949, 0.3302, 0.013], ["N", 0.6721, 0.6679, 0.0121], ["N", 0.8306, 0.9949, 0.013], ["N", 0.6769, 0.1815, 0.0117], ["N", 0.8362, 0.5067, 0.0112], ["N", 0.003, 0.8391, 0.0136], ["N", 0.0083, 0.3405, 0.0124], ["Ga", 0.1656, 0.6624, 0.0513], ["Ga", 0.337, 0.0032, 0.0516], ["Ga", 0.1671, 0.1686, 0.0497], ["Ga", 0.3315, 0.5011, 0.0513], ["Ga", 0.5011, 0.8345, 0.0502], ["Ga", 0.4999, 0.3307, 0.0513], ["Ga", 0.6699, 0.6695, 0.0509], ["Ga", 0.8328, 0.9993, 0.0505], ["Ga", 0.6692, 0.1696, 0.0499], ["Ga", 0.834, 0.5008, 0.0495], ["Ga", 0.9973, 0.8339, 0.0516], ["Ga", 0.0014, 0.3344, 0.0501], ["N", 0.0, 0.5, 0.0632], ["N", 0.1667, 0.8333, 0.0632], ["N", 0.0, 0.0, 0.0632], ["N", 0.1667, 0.3333, 0.0632], ["N", 0.3333, 0.6667, 0.0632], ["N", 0.3333, 0.1667, 0.0632], ["N", 0.5, 0.5, 0.0632], ["N", 0.6667, 0.8333, 0.0632], ["N", 0.5, 0.0, 0.0632], ["N", 0.6667, 0.3333, 0.0632], ["N", 0.8333, 0.6667, 0.0632], ["N", 0.8333, 0.1667, 0.0632], ["Ga", 0.0, 0.5, 0.1014], ["Ga", 0.1667, 0.8333, 0.1014], ["Ga", 0.0, 0.0, 0.1014], ["Ga", 0.1667, 0.3333, 0.1014], ["Ga", 0.3333, 0.6667, 0.1014], ["Ga", 0.3333, 0.1667, 0.1014], ["Ga", 0.5, 0.5, 0.1014], ["Ga", 0.6667, 0.8333, 0.1014], ["Ga", 0.5, 0.0, 0.1014], ["Ga", 0.6667, 0.3333, 0.1014], ["Ga", 0.8333, 0.6667, 0.1014], ["Ga", 0.8333, 0.1667, 0.1014], ["N", 0.1667, 0.6667, 0.1139], ["N", 0.3333, 1.0, 0.1139], ["N", 0.1667, 0.1667, 0.1139], ["N", 0.3333, 0.5, 0.1139], ["N", 0.5, 0.8333, 0.1139], ["N", 0.5, 0.3333, 0.1139], ["N", 0.6667, 0.6667, 0.1139], ["N", 0.8333, 1.0, 0.1139], ["N", 0.6667, 0.1667, 0.1139], ["N", 0.8333, 0.5, 0.1139], ["N", 0.0, 0.8333, 0.1139], ["N", 1.0, 0.3333, 0.1139], ["Ga", 0.1667, 0.6667, 0.1521], ["Ga", 0.3333, 1.0, 0.1521], ["Ga", 0.1667, 0.1667, 0.1521], ["Ga", 0.3333, 0.5, 0.1521], ["Ga", 0.5, 0.8333, 0.1521], ["Ga", 0.5, 0.3333, 0.1521], ["Ga", 0.6667, 0.6667, 0.1521], ["Ga", 0.8333, 1.0, 0.1521], ["Ga", 0.6667, 0.1667, 0.1521], ["Ga", 0.8333, 0.5, 0.1521], ["Ga", 0.0, 0.8333, 0.1521], ["Ga", 1.0, 0.3333, 0.1521], ["N", 0.0, 0.5, 0.1646], ["N", 0.1667, 0.8333, 0.1646], ["N", 0.0, 0.0, 0.1646], ["N", 0.1667, 0.3333, 0.1646], ["N", 0.3333, 0.6667, 0.1646], ["N", 0.3333, 0.1667, 0.1646], ["N", 0.5, 0.5, 0.1646], ["N", 0.6667, 0.8333, 0.1646], ["N", 0.5, 0.0, 0.1646], ["N", 0.6667, 0.3333, 0.1646], ["N", 0.8333, 0.6667, 0.1646], ["N", 0.8333, 0.1667, 0.1646], ["Ga", 0.0, 0.5, 0.2028], ["Ga", 0.1667, 0.8333, 0.2028], ["Ga", 0.0, 0.0, 0.2028], ["Ga", 0.1667, 0.3333, 0.2028], ["Ga", 0.3333, 0.6667, 0.2028], ["Ga", 0.3333, 0.1667, 0.2028], ["Ga", 0.5, 0.5, 0.2028], ["Ga", 0.6667, 0.8333, 0.2028], ["Ga", 0.5, 0.0, 0.2028], ["Ga", 0.6667, 0.3333, 0.2028], ["Ga", 0.8333, 0.6667, 0.2028], ["Ga", 0.8333, 0.1667, 0.2028], ["N", 0.1667, 0.6667, 0.2153], ["N", 0.3333, 1.0, 0.2153], ["N", 0.1667, 0.1667, 0.2153], ["N", 0.3333, 0.5, 0.2153], ["N", 0.5, 0.8333, 0.2153], ["N", 0.5, 0.3333, 0.2153], ["N", 0.6667, 0.6667, 0.2153], ["N", 0.8333, 1.0, 0.2153], ["N", 0.6667, 0.1667, 0.2153], ["N", 0.8333, 0.5, 0.2153], ["N", 0.0, 0.8333, 0.2153], ["N", 1.0, 0.3333, 0.2153], ["H", 0.3333, 1.0, 0.2352], ["H", 0.1667, 0.1667, 0.2352], ["H", 0.3333, 0.5, 0.2352], ["H", 0.5, 0.8333, 0.2352], ["H", 0.6667, 0.6667, 0.2352], ["H", 0.6667, 0.1667, 0.2352], ["H", 0.8333, 0.5, 0.2352], ["H", 0.0, 0.8333, 0.2352], ["H", 1.0, 0.3333, 0.2352], ["Sr", 0.4973, 0.4898, 0.6041], ["Y", 0.2809, 0.3994, 0.6644], ["Y", 0.1886, 0.1135, 0.8201], ["O", 0.5256, 0.1968, 0.6883], ["Sr", 0.8414, 0.5354, 0.932], ["O", 0.977, 0.4543, 0.5831], ["Y", 0.7202, 0.2866, 0.7167], ["Sr", 0.0572, 0.3044, 0.7199], ["Sr", 0.0364, 0.9488, 0.6809], ["Y", 0.777, 0.7465, 0.7988], ["O", 0.0441, 0.9679, 0.9146], ["O", 0.0062, 0.0853, 0.7401], ["O", 0.2286, 0.3666, 0.5834], ["O", 0.1809, 0.9222, 0.7322], ["O", 0.8476, 0.6887, 0.8498], ["O", 0.61, 0.7202, 0.8281], ["Y", 0.8321, 0.8302, 0.6105], ["O", 0.6038, 0.2312, 0.8563], ["O", 0.9521, 0.7091, 0.773], ["O", 0.3235, 0.1297, 0.9635], ["O", 0.0219, 0.9933, 0.9652], ["O", 0.8876, 0.691, 0.5846], ["O", 0.7031, 0.9024, 0.6357], ["O", 0.4945, 0.4769, 0.6878], ["Y", 0.0414, 0.5637, 0.6712], ["O", 0.0249, 0.9225, 0.634], ["Sr", 0.6584, 0.0962, 0.8837], ["O", 0.225, 0.9876, 0.8484], ["Y", 0.4407, 0.7654, 0.8217], ["O", 0.5002, 0.4796, 0.8617], ["O", 0.0855, 0.3556, 0.9138], ["O", 0.675, 0.2645, 0.7982], ["O", 0.6379, 0.7939, 0.963], ["Y", 0.4975, 0.8219, 0.6119], ["Sr", 0.1031, 0.7781, 0.8133], ["O", 0.2027, 0.311, 0.8369], ["Sr", 0.8312, 0.1678, 0.6514], ["O", 0.7251, 0.286, 0.9176], ["Y", 0.3452, 0.955, 0.7587], ["O", 0.3912, 0.6606, 0.913], ["Y", 0.877, 0.2368, 0.9331], ["Sr", 0.2768, 0.4538, 0.8818], ["O", 0.296, 0.0939, 0.5841], ["Sr", 0.6398, 0.7043, 0.666], ["O", 0.0867, 0.3166, 0.6365], ["O", 0.7439, 0.0046, 0.9195], ["O", 0.9229, 0.4006, 0.7428], ["Sr", 0.4088, 0.2283, 0.8741], ["O", 0.5403, 0.0442, 0.9646], ["O", 0.0498, 0.5937, 0.6296], ["Sr", 0.3178, 0.801, 0.8835], ["Sr", 0.1566, 0.159, 0.6129], ["Sr", 0.3734, 0.9426, 0.6783], ["O", 0.9917, 0.939, 0.8049], ["Sr", 0.9295, 0.6676, 0.721], ["O", 0.8045, 0.788, 0.7027], ["Sr", 0.1505, 0.8824, 0.9472], ["O", 0.307, 0.6912, 0.5844], ["O", 0.3759, 0.8853, 0.7975], ["O", 0.2435, 0.4154, 0.964], ["O", 0.5142, 0.1404, 0.7449], ["O", 0.1753, 0.2038, 0.6864], ["Sr", 0.579, 0.5783, 0.7348], ["O", 0.5484, 0.999, 0.5836], ["Sr", 0.1748, 0.2014, 0.9387], ["Sr", 0.5224, 0.542, 0.9394], ["O", 0.5105, 0.937, 0.8493], ["O", 0.8694, 0.7088, 0.9623], ["Y", 0.5143, 0.199, 0.9386], ["O", 0.7376, 0.6898, 0.9097], ["Y", 0.8445, 0.8822, 0.9379], ["O", 0.259, 0.6232, 0.8488], ["O", 0.4119, 0.3142, 0.9168], ["O", 0.651, 0.5134, 0.7989], ["Y", 0.0492, 0.952, 0.7616], ["O", 0.9618, 0.003, 0.5838], ["O", 0.6376, 0.3874, 0.9639], ["O", 0.1749, 0.4919, 0.687], ["O", 0.2577, 0.0529, 0.7822], ["O", 0.1076, 0.6964, 0.9135], ["O", 0.449, 0.9998, 0.9119], ["Y", 0.5191, 0.3027, 0.7735], ["Y", 0.8338, 0.4941, 0.6095], ["Y", 0.5208, 0.8778, 0.9395], ["O", 0.1214, 0.7752, 0.6826], ["Y", 0.8533, 0.4671, 0.7751], ["O", 0.4194, 0.2546, 0.8173], ["Sr", 0.5051, 0.1555, 0.6107], ["O", 0.7252, 0.3099, 0.6359], ["O", 0.8973, 0.1559, 0.9678], ["Sr", 0.162, 0.8326, 0.6132], ["Y", 0.4547, 0.4706, 0.8194], ["O", 0.9852, 0.4735, 0.9612], ["O", 0.6439, 0.3732, 0.5833], ["O", 0.3247, 0.7322, 0.9647], ["O", 0.4144, 0.3117, 0.6368], ["Sr", 0.3489, 0.2201, 0.7155], ["Sr", 0.7759, 0.9589, 0.728], ["Y", 0.1438, 0.46, 0.8206], ["Y", 0.5045, 0.1016, 0.8229], ["O", 0.3913, 0.9207, 0.634], ["Sr", 0.0317, 0.8275, 0.8814], ["O", 0.8086, 0.1605, 0.7003], ["Y", 0.1642, 0.4939, 0.609], ["O", 0.3867, 0.5943, 0.6315], ["O", 0.3337, 0.5588, 0.8009], ["O", 0.9849, 0.5161, 0.8121], ["O", 0.3967, 0.368, 0.7529], ["O", 0.6289, 0.7593, 0.5843], ["O", 0.695, 0.4455, 0.745], ["Sr", 0.7573, 0.4421, 0.8356], ["O", 0.7135, 0.5925, 0.6328], ["Y", 0.6067, 0.3827, 0.6629], ["Y", 0.6731, 0.6822, 0.8688], ["Y", 0.1843, 0.5565, 0.9383], ["O", 0.7153, 0.7929, 0.7634], ["O", 0.8239, 0.469, 0.6889]]}, "structure_after_r2scan": {"lattice_angstrom": [[9.567, 5.524, 0.0], [-9.567, 5.524, 0.0], [0.0, 0.0, 51.23]], "sites_fractional": [["Ga", 0.9947, 0.4922, 0.5492], ["Ga", 0.1673, 0.8334, 0.5422], ["Ga", 0.9955, 0.0023, 0.5499], ["Ga", 0.1746, 0.3345, 0.5498], ["Ga", 0.3314, 0.6707, 0.5499], ["Ga", 0.3252, 0.1558, 0.5503], ["Ga", 0.5005, 0.5, 0.5397], ["Ga", 0.6587, 0.8227, 0.5503], ["Ga", 0.5072, 0.9975, 0.5496], ["Ga", 0.6644, 0.3404, 0.5494], ["Ga", 0.8408, 0.6673, 0.5503], ["Ga", 0.8315, 0.1646, 0.5429], ["N", 0.161, 0.6618, 0.5355], ["N", 0.339, 0.9973, 0.5353], ["N", 0.1645, 0.1645, 0.5359], ["N", 0.3343, 0.5056, 0.5349], ["N", 0.4991, 0.8293, 0.5353], ["N", 0.4914, 0.3264, 0.5351], ["N", 0.6734, 0.6651, 0.535], ["N", 0.8239, 0.9929, 0.5355], ["N", 0.6675, 0.1732, 0.5357], ["N", 0.834, 0.5005, 0.5354], ["N", 0.0013, 0.8378, 0.5355], ["N", 0.004, 0.3297, 0.5356], ["Ga", 0.166, 0.6647, 0.4971], ["Ga", 0.3358, 0.0011, 0.4971], ["Ga", 0.1664, 0.1663, 0.4981], ["Ga", 0.3311, 0.501, 0.4967], ["Ga", 0.5, 0.8327, 0.4978], ["Ga", 0.4987, 0.3299, 0.4968], ["Ga", 0.6703, 0.6692, 0.4968], ["Ga", 0.8319, 0.9977, 0.4973], ["Ga", 0.6656, 0.1677, 0.4972], ["Ga", 0.8336, 0.5005, 0.4978], ["Ga", 0.9988, 0.8341, 0.4971], ["Ga", 0.0018, 0.3339, 0.4972], ["N", 0.0, 0.5, 0.4845], ["N", 0.1667, 0.8333, 0.4845], ["N", 0.0, 0.0, 0.4845], ["N", 0.1667, 0.3333, 0.4845], ["N", 0.3333, 0.6667, 0.4845], ["N", 0.3333, 0.1667, 0.4845], ["N", 0.5, 0.5, 0.4845], ["N", 0.6667, 0.8333, 0.4845], ["N", 0.5, 0.0, 0.4845], ["N", 0.6667, 0.3333, 0.4845], ["N", 0.8333, 0.6667, 0.4845], ["N", 0.8333, 0.1667, 0.4845], ["Ga", 0.0, 0.5, 0.4463], ["Ga", 0.1667, 0.8333, 0.4463], ["Ga", 0.0, 0.0, 0.4463], ["Ga", 0.1667, 0.3333, 0.4463], ["Ga", 0.3333, 0.6667, 0.4463], ["Ga", 0.3333, 0.1667, 0.4463], ["Ga", 0.5, 0.5, 0.4463], ["Ga", 0.6667, 0.8333, 0.4463], ["Ga", 0.5, 0.0, 0.4463], ["Ga", 0.6667, 0.3333, 0.4463], ["Ga", 0.8333, 0.6667, 0.4463], ["Ga", 0.8333, 0.1667, 0.4463], ["N", 0.1667, 0.6667, 0.4338], ["N", 0.3333, 1.0, 0.4338], ["N", 0.1667, 0.1667, 0.4338], ["N", 0.3333, 0.5, 0.4338], ["N", 0.5, 0.8333, 0.4338], ["N", 0.5, 0.3333, 0.4338], ["N", 0.6667, 0.6667, 0.4338], ["N", 0.8333, 1.0, 0.4338], ["N", 0.6667, 0.1667, 0.4338], ["N", 0.8333, 0.5, 0.4338], ["N", 0.0, 0.8333, 0.4338], ["N", 1.0, 0.3333, 0.4338], ["Ga", 0.1667, 0.6667, 0.3956], ["Ga", 0.3333, 1.0, 0.3956], ["Ga", 0.1667, 0.1667, 0.3956], ["Ga", 0.3333, 0.5, 0.3956], ["Ga", 0.5, 0.8333, 0.3956], ["Ga", 0.5, 0.3333, 0.3956], ["Ga", 0.6667, 0.6667, 0.3956], ["Ga", 0.8333, 1.0, 0.3956], ["Ga", 0.6667, 0.1667, 0.3956], ["Ga", 0.8333, 0.5, 0.3956], ["Ga", 0.0, 0.8333, 0.3956], ["Ga", 1.0, 0.3333, 0.3956], ["N", 0.0, 0.5, 0.3831], ["N", 0.1667, 0.8333, 0.3831], ["N", 0.0, 0.0, 0.3831], ["N", 0.1667, 0.3333, 0.3831], ["N", 0.3333, 0.6667, 0.3831], ["N", 0.3333, 0.1667, 0.3831], ["N", 0.5, 0.5, 0.3831], ["N", 0.6667, 0.8333, 0.3831], ["N", 0.5, 0.0, 0.3831], ["N", 0.6667, 0.3333, 0.3831], ["N", 0.8333, 0.6667, 0.3831], ["N", 0.8333, 0.1667, 0.3831], ["Ga", 0.0, 0.5, 0.3449], ["Ga", 0.1667, 0.8333, 0.3449], ["Ga", 0.0, 0.0, 0.3449], ["Ga", 0.1667, 0.3333, 0.3449], ["Ga", 0.3333, 0.6667, 0.3449], ["Ga", 0.3333, 0.1667, 0.3449], ["Ga", 0.5, 0.5, 0.3449], ["Ga", 0.6667, 0.8333, 0.3449], ["Ga", 0.5, 0.0, 0.3449], ["Ga", 0.6667, 0.3333, 0.3449], ["Ga", 0.8333, 0.6667, 0.3449], ["Ga", 0.8333, 0.1667, 0.3449], ["N", 0.1667, 0.6667, 0.3324], ["N", 0.3333, 1.0, 0.3324], ["N", 0.1667, 0.1667, 0.3324], ["N", 0.3333, 0.5, 0.3324], ["N", 0.5, 0.8333, 0.3324], ["N", 0.5, 0.3333, 0.3324], ["N", 0.6667, 0.6667, 0.3324], ["N", 0.8333, 1.0, 0.3324], ["N", 0.6667, 0.1667, 0.3324], ["N", 0.8333, 0.5, 0.3324], ["N", 0.0, 0.8333, 0.3324], ["N", 1.0, 0.3333, 0.3324], ["H", 0.3333, 1.0, 0.3125], ["H", 0.1667, 0.1667, 0.3125], ["H", 0.3333, 0.5, 0.3125], ["H", 0.5, 0.8333, 0.3125], ["H", 0.6667, 0.6667, 0.3125], ["H", 0.6667, 0.1667, 0.3125], ["H", 0.8333, 0.5, 0.3125], ["H", 0.0, 0.8333, 0.3125], ["H", 1.0, 0.3333, 0.3125], ["Ga", 0.9952, 0.4953, 0.9983], ["Ga", 0.1689, 0.8338, 0.0095], ["Ga", 0.9966, 0.0022, 0.9989], ["Ga", 0.1746, 0.3436, 0.9974], ["Ga", 0.334, 0.6761, 0.9986], ["Ga", 0.3263, 0.1577, 0.9981], ["Ga", 0.4988, 0.4995, 0.0074], ["Ga", 0.6627, 0.8278, 0.9981], ["Ga", 0.5083, 0.0057, 0.9991], ["Ga", 0.6628, 0.339, 0.9973], ["Ga", 0.8384, 0.6688, 0.9969], ["Ga", 0.8383, 0.1685, 0.9997], ["N", 0.1631, 0.6627, 0.013], ["N", 0.339, 0.0008, 0.0134], ["N", 0.1666, 0.1708, 0.0111], ["N", 0.3367, 0.5106, 0.0129], ["N", 0.5023, 0.8364, 0.0122], ["N", 0.492, 0.3275, 0.0125], ["N", 0.6709, 0.6658, 0.0121], ["N", 0.8276, 0.9942, 0.0123], ["N", 0.6718, 0.176, 0.0115], ["N", 0.8316, 0.5013, 0.0113], ["N", 0.0007, 0.8351, 0.0128], ["N", 0.0069, 0.3374, 0.0123], ["Ga", 0.1658, 0.6627, 0.0513], ["Ga", 0.3372, 0.003, 0.0515], ["Ga", 0.1665, 0.1678, 0.0494], ["Ga", 0.3312, 0.5008, 0.0511], ["Ga", 0.5008, 0.834, 0.05], ["Ga", 0.4994, 0.3304, 0.0509], ["Ga", 0.6697, 0.6692, 0.0507], ["Ga", 0.8321, 0.9993, 0.05], ["Ga", 0.6683, 0.1687, 0.0497], ["Ga", 0.833, 0.5, 0.0494], ["Ga", 0.997, 0.8336, 0.0511], ["Ga", 0.0011, 0.3337, 0.0499], ["N", 0.0, 0.5, 0.0632], ["N", 0.1667, 0.8333, 0.0632], ["N", 0.0, 0.0, 0.0632], ["N", 0.1667, 0.3333, 0.0632], ["N", 0.3333, 0.6667, 0.0632], ["N", 0.3333, 0.1667, 0.0632], ["N", 0.5, 0.5, 0.0632], ["N", 0.6667, 0.8333, 0.0632], ["N", 0.5, 0.0, 0.0632], ["N", 0.6667, 0.3333, 0.0632], ["N", 0.8333, 0.6667, 0.0632], ["N", 0.8333, 0.1667, 0.0632], ["Ga", 0.0, 0.5, 0.1014], ["Ga", 0.1667, 0.8333, 0.1014], ["Ga", 0.0, 0.0, 0.1014], ["Ga", 0.1667, 0.3333, 0.1014], ["Ga", 0.3333, 0.6667, 0.1014], ["Ga", 0.3333, 0.1667, 0.1014], ["Ga", 0.5, 0.5, 0.1014], ["Ga", 0.6667, 0.8333, 0.1014], ["Ga", 0.5, 0.0, 0.1014], ["Ga", 0.6667, 0.3333, 0.1014], ["Ga", 0.8333, 0.6667, 0.1014], ["Ga", 0.8333, 0.1667, 0.1014], ["N", 0.1667, 0.6667, 0.1139], ["N", 0.3333, 1.0, 0.1139], ["N", 0.1667, 0.1667, 0.1139], ["N", 0.3333, 0.5, 0.1139], ["N", 0.5, 0.8333, 0.1139], ["N", 0.5, 0.3333, 0.1139], ["N", 0.6667, 0.6667, 0.1139], ["N", 0.8333, 1.0, 0.1139], ["N", 0.6667, 0.1667, 0.1139], ["N", 0.8333, 0.5, 0.1139], ["N", 0.0, 0.8333, 0.1139], ["N", 1.0, 0.3333, 0.1139], ["Ga", 0.1667, 0.6667, 0.1521], ["Ga", 0.3333, 1.0, 0.1521], ["Ga", 0.1667, 0.1667, 0.1521], ["Ga", 0.3333, 0.5, 0.1521], ["Ga", 0.5, 0.8333, 0.1521], ["Ga", 0.5, 0.3333, 0.1521], ["Ga", 0.6667, 0.6667, 0.1521], ["Ga", 0.8333, 1.0, 0.1521], ["Ga", 0.6667, 0.1667, 0.1521], ["Ga", 0.8333, 0.5, 0.1521], ["Ga", 0.0, 0.8333, 0.1521], ["Ga", 1.0, 0.3333, 0.1521], ["N", 0.0, 0.5, 0.1646], ["N", 0.1667, 0.8333, 0.1646], ["N", 0.0, 0.0, 0.1646], ["N", 0.1667, 0.3333, 0.1646], ["N", 0.3333, 0.6667, 0.1646], ["N", 0.3333, 0.1667, 0.1646], ["N", 0.5, 0.5, 0.1646], ["N", 0.6667, 0.8333, 0.1646], ["N", 0.5, 0.0, 0.1646], ["N", 0.6667, 0.3333, 0.1646], ["N", 0.8333, 0.6667, 0.1646], ["N", 0.8333, 0.1667, 0.1646], ["Ga", 0.0, 0.5, 0.2028], ["Ga", 0.1667, 0.8333, 0.2028], ["Ga", 0.0, 0.0, 0.2028], ["Ga", 0.1667, 0.3333, 0.2028], ["Ga", 0.3333, 0.6667, 0.2028], ["Ga", 0.3333, 0.1667, 0.2028], ["Ga", 0.5, 0.5, 0.2028], ["Ga", 0.6667, 0.8333, 0.2028], ["Ga", 0.5, 0.0, 0.2028], ["Ga", 0.6667, 0.3333, 0.2028], ["Ga", 0.8333, 0.6667, 0.2028], ["Ga", 0.8333, 0.1667, 0.2028], ["N", 0.1667, 0.6667, 0.2153], ["N", 0.3333, 1.0, 0.2153], ["N", 0.1667, 0.1667, 0.2153], ["N", 0.3333, 0.5, 0.2153], ["N", 0.5, 0.8333, 0.2153], ["N", 0.5, 0.3333, 0.2153], ["N", 0.6667, 0.6667, 0.2153], ["N", 0.8333, 1.0, 0.2153], ["N", 0.6667, 0.1667, 0.2153], ["N", 0.8333, 0.5, 0.2153], ["N", 0.0, 0.8333, 0.2153], ["N", 1.0, 0.3333, 0.2153], ["H", 0.3333, 1.0, 0.2352], ["H", 0.1667, 0.1667, 0.2352], ["H", 0.3333, 0.5, 0.2352], ["H", 0.5, 0.8333, 0.2352], ["H", 0.6667, 0.6667, 0.2352], ["H", 0.6667, 0.1667, 0.2352], ["H", 0.8333, 0.5, 0.2352], ["H", 0.0, 0.8333, 0.2352], ["H", 1.0, 0.3333, 0.2352], ["Sr", 0.4901, 0.4861, 0.6047], ["Y", 0.2699, 0.3945, 0.6658], ["Y", 0.1394, 0.0617, 0.8215], ["O", 0.534, 0.2029, 0.6876], ["Sr", 0.8292, 0.5046, 0.9326], ["O", 0.9769, 0.4557, 0.5838], ["Y", 0.7247, 0.2869, 0.7134], ["Sr", 0.0495, 0.2888, 0.7224], ["Sr", 0.026, 0.938, 0.6841], ["Y", 0.7406, 0.6942, 0.801], ["O", 0.0283, 0.936, 0.914], ["O", 0.9595, 0.0727, 0.7456], ["O", 0.2249, 0.3671, 0.5839], ["O", 0.0843, 0.8593, 0.7335], ["O", 0.8046, 0.6403, 0.8472], ["O", 0.5638, 0.6671, 0.8276], ["Y", 0.8294, 0.8311, 0.6107], ["O", 0.5549, 0.1782, 0.8549], ["O", 0.9043, 0.655, 0.7775], ["O", 0.3089, 0.1056, 0.9638], ["O", 0.9951, 0.9801, 0.9642], ["O", 0.8795, 0.6884, 0.5852], ["O", 0.6982, 0.8992, 0.6353], ["O", 0.4839, 0.4676, 0.689], ["Y", 0.0506, 0.5772, 0.6742], ["O", 0.013, 0.9254, 0.6362], ["Sr", 0.6223, 0.0517, 0.8809], ["O", 0.1833, 0.937, 0.8492], ["Y", 0.3981, 0.7178, 0.8197], ["O", 0.4648, 0.4297, 0.8609], ["O", 0.0701, 0.3277, 0.9138], ["O", 0.6293, 0.2132, 0.7965], ["O", 0.6294, 0.7784, 0.9629], ["Y", 0.4988, 0.8236, 0.6114], ["Sr", 0.0624, 0.7294, 0.814], ["O", 0.1654, 0.2681, 0.8377], ["Sr", 0.8315, 0.1651, 0.6502], ["O", 0.7087, 0.2535, 0.9156], ["Y", 0.2605, 0.8936, 0.7576], ["O", 0.3732, 0.6306, 0.9118], ["Y", 0.8532, 0.1903, 0.9279], ["Sr", 0.2465, 0.4201, 0.88], ["O", 0.3029, 0.1097, 0.5843], ["Sr", 0.6241, 0.6993, 0.6654], ["O", 0.0882, 0.3157, 0.637], ["O", 0.7226, 0.9659, 0.9169], ["O", 0.9015, 0.3782, 0.7429], ["Sr", 0.3661, 0.1791, 0.8742], ["O", 0.5277, 0.0193, 0.9638], ["O", 0.0435, 0.5839, 0.6322], ["Sr", 0.2876, 0.7663, 0.8821], ["Sr", 0.1542, 0.1578, 0.6134], ["Sr", 0.4085, 0.9547, 0.6784], ["O", 0.9347, 0.8985, 0.8085], ["Sr", 0.8631, 0.6423, 0.7257], ["O", 0.7803, 0.7847, 0.7023], ["Sr", 0.1308, 0.851, 0.9463], ["O", 0.3098, 0.6866, 0.5847], ["O", 0.3284, 0.8357, 0.7956], ["O", 0.239, 0.395, 0.9634], ["O", 0.4264, 0.0781, 0.7432], ["O", 0.1607, 0.1987, 0.6886], ["Sr", 0.5365, 0.5469, 0.7367], ["O", 0.5535, 0.002, 0.5833], ["Sr", 0.1611, 0.1765, 0.9383], ["Sr", 0.5004, 0.5085, 0.9376], ["O", 0.4713, 0.89, 0.8473], ["O", 0.8588, 0.6905, 0.9616], ["Y", 0.5002, 0.1706, 0.9379], ["O", 0.7226, 0.6581, 0.9075], ["Y", 0.8256, 0.8474, 0.9363], ["O", 0.2215, 0.5799, 0.8474], ["O", 0.3959, 0.2806, 0.9167], ["O", 0.606, 0.4619, 0.7984], ["Y", 0.9755, 0.9138, 0.7642], ["O", 0.9594, 0.0055, 0.584], ["O", 0.6269, 0.3622, 0.963], ["O", 0.1732, 0.4925, 0.6897], ["O", 0.1828, 0.9818, 0.7846], ["O", 0.0857, 0.666, 0.9125], ["O", 0.4266, 0.9671, 0.9115], ["Y", 0.476, 0.2535, 0.7717], ["Y", 0.8331, 0.4949, 0.6101], ["Y", 0.5029, 0.8492, 0.9385], ["O", 0.1576, 0.8037, 0.6753], ["Y", 0.8144, 0.421, 0.7757], ["O", 0.3708, 0.2005, 0.8151], ["Sr", 0.5069, 0.1569, 0.6101], ["O", 0.7213, 0.3109, 0.636], ["O", 0.8781, 0.1684, 0.9661], ["Sr", 0.1617, 0.8328, 0.6247], ["Y", 0.4111, 0.4185, 0.8184], ["O", 0.9962, 0.4964, 0.9628], ["O", 0.6454, 0.3748, 0.5833], ["O", 0.3173, 0.7081, 0.9639], ["O", 0.4087, 0.31, 0.6379], ["Sr", 0.3517, 0.216, 0.7124], ["Sr", 0.744, 0.9453, 0.7281], ["Y", 0.1038, 0.4112, 0.8197], ["Y", 0.4565, 0.05, 0.8207], ["O", 0.4089, 0.931, 0.6344], ["Sr", 0.9877, 0.7791, 0.8812], ["O", 0.7914, 0.1435, 0.6986], ["Y", 0.163, 0.4946, 0.6099], ["O", 0.3838, 0.5943, 0.6331], ["O", 0.2928, 0.5099, 0.7996], ["O", 0.9402, 0.4598, 0.8129], ["O", 0.3617, 0.3351, 0.7526], ["O", 0.628, 0.759, 0.5841], ["O", 0.6548, 0.401, 0.744], ["Sr", 0.7109, 0.3887, 0.8348], ["O", 0.7063, 0.5878, 0.6336], ["Y", 0.6041, 0.3862, 0.6618], ["Y", 0.6342, 0.6338, 0.8673], ["Y", 0.1699, 0.5286, 0.9382], ["O", 0.7239, 0.7657, 0.7621], ["O", 0.8281, 0.4777, 0.6897]]}, "definitions": "The barrier for holes is the channel's valence edge less the insulator's, and that for electrons is the insulator's conduction edge less the channel's. By our own rule, the glass's valence edge passes over one filled level for every 20 anions, which in oxides usually puts it 0.2 to 0.7 eV under the highest, and with nitrogen can put it further. Its conduction edge passes over up to as many empty levels that are spread over fewer than ten atoms.", "run_times": ["r²SCAN and HSE06 on the channel's crystal (4 atoms): 11 s on 16 vCPUs (Intel Xeon).", "melt, quench and vibrations of the glass with PET-MAD, 6 runs (99 atoms): 1,031 to 2,502 s each on 4 vCPUs (AMD EPYC).", "r²SCAN relaxation of the glass in the DFT code, 6 runs (99 atoms): 324 to 626 s each on 16 vCPUs (AMD EPYC, Intel Xeon).", "levels of the glass in the DFT code, once with HSE06 and twice with dielectric-dependent PBE0, 6 runs (99 atoms): 222 to 485 s each on 16 vCPUs (AMD EPYC, Intel Xeon).", "melt and quench of the insulator on the channel with PET-MAD, 10 runs (285 atoms): 1,212 to 2,802 s each on 16 vCPUs (AMD EPYC).", "r²SCAN relaxation of the stack in the DFT code, 10 runs (375 atoms): 460 to 1,153 s each on 16 vCPUs (AMD EPYC, Intel Xeon)."]}